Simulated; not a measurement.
{"step": "CpH* → (Cp)* + H*", "abbreviations": {"CpH": "cyclopentadiene, C5H6", "Cp": "cyclopentadienyl, C5H5"}, "face": "Ir(111)", "about": "Part of a network of reactions for the thermal atomic layer deposition of Ir on itself. The slab was cut from the crystal at rev-vdW-DF2's lattice (a = 3.859 Å), and is 11.1 Å thick, with its lowest 67% of atoms held. In rev-vdW-DF2's tests of this slab with Cl, CO and an adatom, a finer k-mesh than the energies' moved an energy of adsorption by up to 0.02 eV (1.0%), a wider cell (where the site was the same) by 0.05 eV (2.3%), and more held layers by 0.06 eV (2.9%), where the percentages are of those energies' mean size.", "method": "Plane-wave PAW DFT in our DFT code. rev-vdW-DF2 made the structures and vibrations, from starts that learned potentials proposed, and r²SCAN+rVV10, optB88-vdW and RPBE are single points on those structures. optB88-vdW is close kin to rev-vdW-DF2, so their agreement shows little, and RPBE has no dispersion, so it binds large fragments too weakly. A star marks what is adsorbed. Each fragment is alone in its cell on a clean face, where a film that grows is crowded and rough. Energies are electronic, with no zero-point energy unless they say so. The slab is Ir96, with its lowest 64 atoms held, in a cell of 1.03 nm² by 27.5 Å, with a dipole correction. Its k-mesh is 2×2 shifted for structures and 3×3 shifted for energies, which are extrapolated from a Gaussian smearing of 0.2 eV. Each energy had a search for lower electronic states. rev-vdW-DF2's also tested for a magnet, and the other methods have spin only where it found one. Wavenumbers are with the slab held still, so by the reduced mass the stretch of a bond to one of its atoms is too low, by up to about half where that atom is much the lighter. Reactants and products are each at their lowest found, and apart, from runs that aren't among those timed here. Free molecules and solids were relaxed in rev-vdW-DF2 too, in cells and meshes of their own, and each method has one cutoff for them and the slab. Atoms count as bonded within 1.22 times the sum of their covalent radii plus 0.1 Å, and hollows of different stacking aren't told apart.", "search": "The learned potential PET-MAD began 18 scans and 40 guesses with the bonds half made, and refined the lowest, which it also tried at 24 other places. Another learned potential climbed from 32 copies of the lowest tops. DFT tried 3 of the lowest paths, and a lower one may exist. Moves between sites and conformers are taken to be faster than the step. One calculator jumped between all these structures, which is the likely cause of any warning on its trajectory's energy.", "known_errors": ["Against 15 barriers of small molecules on Ru, Rh, Ir and NiAl, derived from measurements (three are those of functionals that match molecular beams, one of them RPBE), the mean absolute error was 0.41 eV (46% of the mean size) in rev-vdW-DF2, 0.50 (55%) in r²SCAN+rVV10, 0.35 (39%) in optB88-vdW and 0.16 (18%) in RPBE. On average rev-vdW-DF2 put the 7 from the gas 0.56 eV (77%) too low, the 5 splittings on the surface 0.29 eV (31%) too low and the 3 recombinations 0.28 eV (22%) too high. In rev-vdW-DF2, 29 differences between them of over 0.2 eV (0.87 on average) were 58% off, and 86% had the right sign. So rev-vdW-DF2 missed our pass mark (0.2 eV and 25%, with differences under 50% off and 85% right in sign). RPBE met it. Trends between faces are barely tested. No measured case had a halogen, a precursor or a large ligand, or was on Mo or a silicide.", "A random 162 steps were searched again on PET-MAD alone, about three times as hard and from another seed. In rev-vdW-DF2 its top was over 0.1 eV lower (about 14% of a typical barrier) in 24, and that much higher in 11. Only 10 of the lower ones were converged saddles that lead to the products, and those were at most 0.5 eV lower.", "As a test of the program alone, VASP made r²SCAN+rVV10 single points on the same structures for 1099 steps of smaller fragments without spin. Its barriers differed from our DFT code's by a mean 0.004 eV (0.6% of their mean size), and by at most 0.03."], "outcome": "The top is a saddle that was converged on DFT's forces, with a negative curvature along its mode. DFT relaxations from its two sides gave the structures before and after it. Those could stop at 0.05 eV/Å, so either may be a shelf and no true minimum.", "top_above_the_reactants_eV": {"rev-vdW-DF2": 0.58, "r²SCAN+rVV10": 0.52, "optB88-vdW": 0.7, "RPBE": 0.67, "range": "0.18 eV, 29% of their mean size (0.18 eV without RPBE)"}, "top_above_the_free_molecule_eV": {"rev-vdW-DF2": -1.9, "r²SCAN+rVV10": -2.35, "optB88-vdW": -1.66, "RPBE": -0.32, "range": "2.03 eV, 130% of their mean size (0.69 eV without RPBE)", "signs": "agree"}, "reaction_energy_eV": {"rev-vdW-DF2": -0.36, "r²SCAN+rVV10": -0.46, "optB88-vdW": -0.29, "RPBE": -0.26, "range": "0.20 eV, 58% of their mean size (0.17 eV without RPBE)", "signs": "agree"}, "rates": {"about": "By transition-state theory, at kT/h over the highest in free energy of the top and the two sides, with no tunnelling, diffusion or count of equivalent paths. Where two fragments meet, a constant is per site, and is to be multiplied by both coverages. The adsorbate's atoms vibrate harmonically on a rigid slab, with imaginary modes and those under 50 cm⁻¹ raised to that, which understates the entropy of what is loosely bound.", "°C": [200, 300, 400], "forward": {"rev-vdW-DF2_zero_point_change_to_the_top_eV": -0.14, "rev-vdW-DF2_prefactor_over_the_top_at_300_°C_per_s": "1.1e+13", "log10_rate_constant_per_s": {"rev-vdW-DF2": [8.2, 9.1, 9.8], "r²SCAN+rVV10": [8.8, 9.6, 10.2], "optB88-vdW": [7.0, 8.1, 8.9], "RPBE": [7.3, 8.3, 9.1], "range": [1.8, 1.5, 1.3], "range_without_RPBE": [1.8, 1.5, 1.3]}}, "backward": {"rev-vdW-DF2_zero_point_change_to_the_top_eV": -0.02, "rev-vdW-DF2_prefactor_over_the_top_at_300_°C_per_s": "6.3e+12", "log10_rate_constant_per_s": {"rev-vdW-DF2": [3.0, 4.7, 5.9], "r²SCAN+rVV10": [2.5, 4.3, 5.6], "optB88-vdW": [2.5, 4.3, 5.6], "RPBE": [3.0, 4.8, 6.0], "range": [0.5, 0.5, 0.4], "range_without_RPBE": [0.5, 0.4, 0.3]}}, "from_the_gas": {"about": "Of an ideal gas that is trapped at every collision, and then either leaves or takes this step, on 15 sites a nm².", "collisions_per_site_and_s_at_10_Pa": [9900.0, 9000.0, 8300.0], "log10_chance_per_collision": {"rev-vdW-DF2": [0.0, 0.0, 0.0], "r²SCAN+rVV10": [0.0, 0.0, 0.0], "optB88-vdW": [0.0, 0.0, 0.0], "RPBE": [-1.5, -2.1, -2.5], "range": [1.5, 2.1, 2.5], "range_without_RPBE": [0.0, 0.0, 0.0]}}}, "in_rev-vdW-DF2": {"apart": {"CpH*": "C to 1 Ir (×4)", "(Cp)*": "C to 1 Ir (×5)", "H*": "H to 1 Ir"}, "along_the_path": {"before": {"eV_against_the_top_on_the_structures_mesh": -0.25, "parting_C7–H9_Å": 1.12, "bonded": "C to 1 Ir (×4)"}, "top": {"eV_against_the_top_on_the_structures_mesh": 0.0, "parting_C7–H9_Å": 1.46, "bonded": "C to 1 Ir (×5); H to 1 Ir"}, "after": {"eV_against_the_top_on_the_structures_mesh": -0.74, "parting_C7–H9_Å": 2.61, "bonded": "C to 1 Ir (×5); H to 3 Ir"}}, "at_the_top": {"bonds_to_the_slab_Å": {"C1–Ir(s)": [2.2], "C3–Ir(s)": [2.2], "C5–Ir(s)": [2.15], "C7–Ir(s)": [2.29], "H9–Ir(s)": [1.64], "C10–Ir(s)": [2.16]}, "own_bonds_Å": {"C1–C3": 1.49, "C3–C5": 1.44, "C5–C7": 1.51, "C1–C10": 1.44, "C7–C10": 1.51}, "bader_charge_e": -0.01, "bader_charges_e": {"C1": -0.08, "C3": -0.08, "C5": -0.08, "C7": -0.07, "C10": -0.08}, "work_function_eV": {"clean": 5.75, "with_it": 4.47}, "d_band_centre_of_the_bonded_atoms_when_clean_eV": -2.13, "largest_move_of_a_slab_atom_Å": 0.19, "wavenumbers_cm-1": "732i 140 151 164 337 356 416 452 577 663 737 739 827 831 869 921 924 950 954 1038 1048 1118 1206 1227 1284 1313 1342 2031 2914 3079 3081 3089 3097", "structure_Å": "C1 0.00 0.00 2.20; H2 1.01 -0.08 2.61; C3 -0.74 1.29 2.19; H4 -0.30 2.20 2.60; C5 -2.15 1.01 2.20; H6 -2.89 1.68 2.64; C7 -2.34 -0.48 2.26; H8 -2.90 -0.81 3.17; H9 -3.50 -1.13 1.64; C10 -0.96 -1.08 2.20; H11 -0.76 -2.05 2.63; Ir(s) -0.19 -0.87 0.19; Ir(s) -1.60 1.56 0.19; Ir(s) -2.99 -0.86 0.10"}}, "notes": ["No barrier was sought between the gas and its adsorbed state."], "run_times": ["a search for a fragment's poses with the learned potential PET-MAD (107 atoms): 787 s on 16 vCPUs (AMD EPYC).", "a search for a step's saddles with the learned potential PET-MAD (107 atoms): 795 s on 16 vCPUs (AMD EPYC).", "rev-vdW-DF2 search for a saddle and its ends in our DFT code, with the learned potential PET-MAD choosing the steps (107 atoms): 1,454 s on 16 vCPUs (AMD EPYC).", "rev-vdW-DF2 relaxation of a slab in our DFT code (96 atoms): 58 s on 16 vCPUs (AMD EPYC).", "rev-vdW-DF2 single point on a slab in our DFT code, with a search for lower electronic states, 3 runs (96 to 107 atoms): 30 to 797 s each on 16 vCPUs (AMD EPYC).", "r²SCAN+rVV10 single point on a slab in our DFT code, with a search for lower electronic states, 2 runs (96 to 107 atoms): 206 to 392 s each on 16 vCPUs (AMD EPYC).", "optB88-vdW single point on a slab in our DFT code, with a search for lower electronic states, 2 runs (96 to 107 atoms): 52 to 120 s each on 16 vCPUs (AMD EPYC).", "RPBE single point on a slab in our DFT code, with a search for lower electronic states, 2 runs (96 to 107 atoms): 39 to 159 s each on 16 vCPUs (AMD EPYC).", "searches for saddles and their ends with a learned potential, and not DFT (107 atoms): 22 s on one shared H100.", "rev-vdW-DF2 force constants of an adsorbate by finite differences in our DFT code, 2 runs (107 atoms): 954 to 1,370 s each on 16 vCPUs (AMD EPYC, Intel Xeon)."]}